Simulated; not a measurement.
{"formula": "Sb2Te3", "space_group": "P-3m1", "property": "Seebeck coefficient against doping and temperature", "of": {"carriers": "holes"}, "method": {"name": "Boltzmann equation at a constant relaxation time, on r²SCAN's bands with spin–orbit coupling and without rVV10", "program": "The DFT code and BoltzTraP2 26.3.1", "known_error": "In our tests on six undoped semimetals at 300 K, it had the wrong sign in four, and missed the measured coefficients by 9 to 177 μV/K. In later tests with the DFT code on ScAs and WSi₂, whose bands overlap by over 1 eV, it had the right signs, and missed their small coefficients by up to 7 μV/K. In our tests on 18 doped crystals with gaps under 1 eV in r²SCAN, it missed 76 measured coefficients by 24 μV/K in the median, and nine in ten by under 100. Our checks add no k-points between the lines that a note describes, so a value can occasionally be off by several times what they show, above all where many bands cross near an edge, as in a supercell. The valence and conduction bands come so close near the Fermi level that the interpolation may not follow them, which our checks wouldn't show. That can put the mean conductivities about 10% off, the first set's mean coefficients about 10% or 10 μV/K, whichever is more, and the other values perhaps further."}, "notes": ["Each mass is that of one parabolic band with as many holes and the same conductivity or Seebeck coefficient. Those are of the holes alone, and count the undoped crystal's own among them.", "The values without an axis are for grains of all orientations side by side.", "While one sign of carrier conducts, the coefficient depends on how the relaxation time changes with energy, and not on its length. The second set of values has scattering in proportion to the density of states, which in doped crystals missed measurements by more, nearly always falling short, and sometimes had the wrong sign.", "Doping only moves the Fermi level in the static crystal's bands, which is crude at 10²¹ per cm³. Phonon drag and polarons are left out, and whether the crystal can be so doped or so heated isn't calculated.", "The remaining notes are on the crystal's structure and ground state.", "Without spin–orbit coupling, a narrow gap in r²SCAN+rVV10 of a compound of Sb, Te, Hg or Tl can be too wide as well as too narrow.", "With spin–orbit coupling a gap in r²SCAN+rVV10 is usually too narrow, so it needn't be nearer the real one than the gap without."], "caution": "Some of these results are doubtful; see the notes after them.", "values": {"net_doping_per_cm3": [1e+18, 1e+19, 1e+20, 1e+21], "seebeck_coefficient_microvolt_per_K": {"300 K": [126, 117, 106, 55], "600 K": [21, 180, 183, 93], "900 K": [8, 66, 224, 127]}, "seebeck_coefficient_with_scattering_by_density_of_states_microvolt_per_K": {"300 K": [46, -5, -9, -2], "600 K": [23, 18, -14, 9], "900 K": [2, 5, -2, 12]}, "seebeck_coefficient_by_axis_microvolt_per_K": {"a": {"300 K": [116, 112, 101, 54], "600 K": [-8, 158, 178, 91], "900 K": [-19, 38, 213, 124]}, "c": {"300 K": [203, 143, 121, 56], "600 K": [244, 290, 202, 98], "900 K": [170, 220, 261, 137]}}, "conductivity_over_relaxation_time_1e18_per_ohm_m_s": {"300 K": [0.3, 1.4, 9.7, 55], "600 K": [1.1, 1.5, 8.3, 52], "900 K": [3.1, 3.2, 7.4, 49]}, "conductivity_over_relaxation_time_by_axis_1e18_per_ohm_m_s": {"a": {"300 K": [0.4, 1.8, 11, 63], "600 K": [1.4, 1.8, 9.6, 59], "900 K": [4.0, 4.0, 8.6, 55]}, "c": {"300 K": [0.1, 0.66, 6.5, 40], "600 K": [0.37, 0.73, 5.6, 39], "900 K": [1.3, 1.5, 5.0, 38]}}, "undoped_seebeck_coefficient_microvolt_per_K": {"300 K": -20, "600 K": -6, "900 K": 1}, "undoped_seebeck_coefficient_with_scattering_by_density_of_states_microvolt_per_K": {"300 K": 50, "600 K": 23, "900 K": 1}, "undoped_seebeck_coefficient_by_axis_microvolt_per_K": {"a": {"300 K": -38, "600 K": -34, "900 K": -25}, "c": {"300 K": 206, "600 K": 226, "900 K": 163}}, "undoped_conductivity_over_relaxation_time_1e18_per_ohm_m_s": {"300 K": 0.2, "600 K": 1.1, "900 K": 3.1}, "undoped_conductivity_over_relaxation_time_by_axis_1e18_per_ohm_m_s": {"a": {"300 K": 0.28, "600 K": 1.4, "900 K": 4.0}, "c": {"300 K": 0.044, "600 K": 0.34, "900 K": 1.3}}, "undoped_carriers_of_each_sign_per_cm3": {"300 K": 4.1e+17, "600 K": 4.4e+18, "900 K": 1.9e+19}, "fermi_level_below_the_valence_band_top_eV": {"300 K": [0.03, 0.13, 0.26, 0.44], "600 K": [0.02, 0.07, 0.21, 0.42], "900 K": [0.0, 0.02, 0.15, 0.39]}, "conductivity_mass_in_electron_masses": {"300 K": [0.11, 0.2, 0.29, 0.51], "600 K": [0.23, 0.26, 0.34, 0.54], "900 K": [0.36, 0.36, 0.41, 0.57]}, "seebeck_mass_in_electron_masses": {"300 K": [0.089, 0.2, 0.83, 1.9], "600 K": [0.35, 0.44, 0.9, 1.7], "900 K": [0.83, 0.85, 1.1, 1.6]}, "highest_power_factor_over_relaxation_time_1e10_W_per_m_K2_s": {"300 K": 17, "600 K": 45, "900 K": 80}, "doping_at_that_power_factor_per_cm3": {"300 K": 1e+21, "600 K": 1e+21, "900 K": 1e+21}, "seebeck_coefficient_at_that_power_factor_microvolt_per_K": {"300 K": 55, "600 K": 94, "900 K": 127}, "with_a_coefficient_of_at_least_100_microvolt_per_K": {"highest_power_factor_over_relaxation_time_1e10_W_per_m_K2_s": {"300 K": 11, "600 K": 45}, "doping_at_that_power_factor_per_cm3": {"300 K": 1e+20, "600 K": 8e+20}, "seebeck_coefficient_at_that_power_factor_microvolt_per_K": {"300 K": 100, "600 K": 101}}, "gap_of_these_bands_eV": 0.03}, "structure": {"cell": {"a": 4.267, "c": 10.584}, "sites": [["Sb", "2d", "1/3", "2/3", 0.1876], ["Te", "1a", 0, 0, 0], ["Te", "2d", "1/3", "2/3", 0.6514]], "relaxed_in": "r²SCAN+rVV10", "starting_structure": "a calculated one from the Open Quantum Materials Database"}, "ground_state": {"method": "r²SCAN+rVV10", "program": "dft", "energy_above_hull_meV_per_atom": 0, "magnetic_order": "none"}, "notes_on_the_results": {"notes": ["The undoped crystal's own electrons and holes change the coefficient by 10 μV/K or more up to 10¹⁸ per cm³ at 300 K, up to 10¹⁹ at 600 K and up to 10²⁰ at 900 K, and the second set's often at heavier doping and lower temperature too. Those values hang on the gap, and on giving electrons and holes the same relaxation time. r²SCAN usually makes a gap too narrow. HSE06 gives these bands a gap of 0.16 eV.", "The bands have a gap of 0.03 eV, against a gap of 0.37 eV without spin–orbit coupling. A narrow gap or an overlap can change much with the method, and these results with it.", "Within 0.3 eV of their top, the valence bands have maxima at Γ (one valley) and at a point near k = (0, 0.12, 0.39) (6 valleys, 0.22 eV lower). Here k is in the reciprocal axes of the conventional cell. Valleys with a barrier of under 15 meV between them count as one. Where two bands cross, the interpolation can make the crossing look like a valley.", "The sums count the calculated bands' states within 1.2 eV of the band edges, with BoltzTraP2's limit on the Fermi function's argument (fd._FD_XMAX) set to 60. For the second set, our script finds the mean squared velocity at each energy in bins of 0.005 meV, on up to eight randomly shifted k-meshes.", "BoltzTraP2 interpolated the bands from 569 k-points that symmetry leaves distinct, and misses further points near the edges by about 2 meV. The crystal's lattice planes lie up to 10.6 Å apart, so each k-point near a band edge was put on a line of 12 across the zone, at right angles to those planes. As a check, the sums were repeated with lines of half as many, and with a Fourier series that is smoother from one line to the next, and on a coarser mesh of the interpolated bands, each time with other random shifts. That changes the given tables of Seebeck coefficients and conductivities by 5% or less, with a coefficient's size taken as at least 86 μV/K and at most 500.", "The undoped values hang on the gap, and the coefficient above all on the assumption that electrons and holes have the same relaxation time. At 300 and 600 K the two sets disagree even in its sign, so the bands alone don't settle it.", "The highest power factor is sought among the dopings of 10¹⁷ to 10²¹ per cm³ that give the coefficient the carriers' own sign, and leave the Fermi level within 0.5 eV of the gap. At 300 and 900 K it is still rising at one of those limits. At 300 and 600 K its coefficient is under 100 μV/K in size, so the carriers' own conduction of heat would leave a poor thermoelectric."]}, "run_times": {"this_property": ["r²SCAN single point, 2 runs (5 atoms): 3 s (81 k-points) and 4 s (243 k-points) on 4 vCPUs (AMD EPYC).", "r²SCAN single point with band energies, 4 runs (5 atoms, 144 k-points): from 7 s (bands at 26 k-points) to 12 s (bands at 122 k-points) on 4 vCPUs (AMD EPYC), summing to 36 s.", "r²SCAN+SOC single point with band energies, 4 runs (5 atoms, 144 k-points): from 6 s (bands at 31 k-points) to 16 s (bands at 111 k-points) on 16 vCPUs (AMD EPYC), summing to 42 s.", "r²SCAN+SOC single point with band energies, 2 runs (5 atoms, 144 k-points, bands at 188 k-points): 57 to 90 s each on 4 vCPUs (Intel Xeon).", "BoltzTraP2, band interpolation and Boltzmann transport, 4 runs (5 atoms, 7 bands): from 16 s to 37 s (both of those: 569 irreducible k-points) on 4 vCPUs (AMD EPYC), summing to 1.8 min.", "BoltzTraP2, band interpolation and search for valleys (5 atoms, 7 bands, 199 irreducible k-points): 7 s on 4 vCPUs (Intel Xeon).", "Together these used 32 vCPU-minutes."]}}